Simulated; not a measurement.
{"formula": "Mg5Rh4Pd", "space_group": "P4/mmm", "property": "plasma frequency and Fermi velocity", "method": {"name": "r²SCAN", "program": "The DFT code and BoltzTraP2 26.3.1", "known_error": "In our tests on 28 metals, its plasma frequencies missed the measured ones by 13% in the median and were mostly too high, most of all in the magnets Fe and FeSn, at 1.7 and 2.6 times the measured."}, "notes": ["BoltzTraP2 interpolated the bands from 144 irreducible k-points. The sums over the Fermi surface are at 300 K, without spin–orbit coupling. The plasma frequency is Drude's, unscreened. All electrons are taken to have one mean free path λ, which isn't calculated. Correlations that make electrons heavier are left out."], "structure": {"cell": {"a": 3.105, "c": 15.477}, "sites": [["Mg", "1a", 0, 0, 0], ["Mg", "2g", 0, 0, 0.1979], ["Mg", "2g", 0, 0, 0.3949], ["Rh", "2h", 0.5, 0.5, 0.0988], ["Rh", "2h", 0.5, 0.5, 0.2978], ["Pd", "1d", 0.5, 0.5, 0.5]], "relaxed_in": "r²SCAN", "starting_structure": "a calculated one from the Alexandria database"}, "values": {"plasma_frequency_eV": 5.98, "rms_fermi_velocity_1e5_m_per_s": 7.2, "resistivity_times_mean_free_path_1e-16_ohm_m2": 10.2, "lowest_plasma_frequency_eV": 4.96, "highest_plasma_frequency_eV": 6.42, "resistivity_times_mean_free_path_along_best_axis_1e-16_ohm_m2": 8.57, "resistivity_times_mean_free_path_along_worst_axis_1e-16_ohm_m2": 16.8}, "ground_state": {"method": "r²SCAN", "program": "dft", "energy_above_hull_meV_per_atom": 2, "magnetic_order": "none"}, "notes_on_the_results": {"notes": ["The plasma frequency is 6.42 eV in the ab plane and 4.96 along c, with a root mean square of 5.98. On their own k-mesh, these sums have 0.39 states per eV and atom at the Fermi level.", "The resistivity times λ is 8.57 × 10⁻¹⁶ Ω m² in the ab plane and 16.8 along c, with a harmonic mean of 10.2."]}, "run_times": {"this_property": ["r²SCAN single point with band energies (10 atoms, 324 k-points, bands at 63 k-points): 19 s on 4 vCPUs (AMD EPYC).", "r²SCAN single point with band energies, 2 runs (10 atoms, 324 k-points): 12 s (bands at 144 k-points) and 15 s (bands at 320 k-points) on 16 vCPUs (AMD EPYC).", "BoltzTraP2, band interpolation and Boltzmann transport, 2 runs (10 atoms, 11 bands): 17 s (144 irreducible k-points) and 22 s (63 irreducible k-points) on 4 vCPUs (AMD EPYC).", "Together these used 11 vCPU-minutes."]}}